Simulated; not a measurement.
{"property": "local vibrational modes of a defect", "host": "bulk 2H-WSe₂", "formula": "WSe2", "defect": "O on a site of Se paired with P on a site of Se", "symbol": "O_Se–P_Se", "charge": "0", "space_group_of_the_host": "P6_3/mmc", "series": ["Local modes of O on a site of Se paired with another defect, in bulk 2H-WSe₂", "Local modes of O_Se–P_Se in bulk 2H-WSe₂, by charge", "Local modes of O_Se–P_Se(0) across hosts"], "method": "Every value is calculated by DFT, and not measured, in the plane-wave PAW program VASP 6.6.1, and is in the meta-GGA r²SCAN unless it's under another method's name. The cell has 72 sites, on the measured lattice (Schutte et al., Journal of Solid State Chemistry, 1987, doi:10.1016/0022-4596(87)90057-0), with one mean-value k-point, a cutoff of 500 eV and the PAW files O_GW_new, P_GW, Se_GW and W_sv_GW. Each run began with a rough one in PBEsol. The form and spin that it starts from were the lowest at this charge in HSE06, in a search of many sites, shapes and spins in our DFT code, on an earlier build, in which this charge is stable for some Fermi levels. That leaves out states whose carrier spreads into the host's bands. Such a search misses a lower form in about 4% of cases. r²SCAN relaxed that start, and moved each light atom (O#1 and P#2) by ±0.02 Å along three axes. The other force constants began as the perfect supercell's in r²SCAN, with guessed springs for new bonds. Those that a local mode needs were then calculated, by further moves along it, until at least 95% of it lay along calculated moves. That analysis is by our own code. To compare methods, the screened hybrid HSE06 and the GGAs PBEsol and RPBE were each set to relax the defect in that cell, and to move it there along the highest of those modes, up to three (only the highest of a degenerate set), allowing for a small change in their shape. All keep that one lattice. Each method's own would change its values. There is no dispersion term, spin–orbit coupling, temperature or zero-point expansion of the lattice.", "lab_check": "For modes of heavier atoms, r²SCAN passed a check against 45 measured lines in semiconductors, with none in an oxide. It found no mode for one. Its harmonic values of the rest were 2.0% off on average and 9% at worst, and its changes between defects in one host were 8% off, with the right sign in 269 of the 270 that were over 3%. HSE06 was about 2% off, and PBEsol and RPBE 3 to 4% too low. Over both H and heavier atoms, 45 isotope shifts were 4.6% off. Most of the measured lines were read in abstracts, reviews and tables, and no mode in a gap of the host's bands was among them.", "known_error": "In 95 defects in oxides, nitrides and other crystals with wide gaps, a cell of about twice this size changed local modes by 0.5% on average and 2.6% at most, but for one that relaxed otherwise. A 2×2×2 k-mesh changed those of about 120 defects by 0.2% on average and 3% at most. Harder PAW files at 950 eV changed 115 defects' modes by 0.5% on average and 7% at most. Moving every atom changed three defects' by at most 0.2%. A mode near a band's edge can count as local in one cell and not in another, and one can be missed if it's weakly localised, above all in a gap, or if it lies mostly on a displaced neighbour. Under 1,000 cm⁻¹ HSE06's values, which come from its forces, are now and then rough. ", "definitions": "A local mode here lies outside the perfect crystal's phonon bands (over 1% above their top, or in a gap and 2.5% clear of them), and has at least 30% of its kinetic energy on the light atoms and their neighbours. The defect's other atoms may have modes of their own, which are given apart, and only where they were calculated and lie over 2% above the bands. The point group is that of the atoms within about 3 Å of the defect, to 0.05 Å. Modes that it makes degenerate are given as one, at their mean, since the cell's shape and its k-points can split them, and can lower the point group too. Wavenumbers are harmonic unless they're called anharmonic, and are for each element's commonest isotope. Whether a mode shows in infrared absorption or Raman scattering isn't calculated. A light atom's force constants and own wavenumbers are with every other atom held, along its three principal axes, and aren't lines of a spectrum. Its quartiles are those of the wavenumbers among which its kinetic energy along that axis is shared once all atoms move. Inside the host's bands these are rough, since they rest mostly on the perfect crystal's force constants, and are no sharp lines. A small v is a vacancy.", "notes": ["In the search this charge was stable over less than 0.15 eV of Fermi levels in HSE06, so it may not occur in equilibrium."], "structure_in_r²SCAN": {"shape": "One O lies 0.64 Å from a 3-fold site of Se, with 3 W at 2.06 to 2.07 Å. One P lies on a 3-fold site of Se, with 3 W at 2.40 to 2.42 Å. Those two atoms are 3.26 Å apart.", "point_group": "C1", "atoms_Å": {"O#1": "0.000 0.000 0.000", "P#2": "-1.597 2.791 0.514", "W#3": "1.541 -0.895 -1.035", "W#4": "-0.031 1.790 -1.025", "W#5": "-1.544 -0.900 -1.038", "W#6": "-3.247 1.903 -0.988", "W#7": "-1.635 4.705 -0.968", "Se#8": "-0.005 -0.007 -2.834"}, "largest_force_left_eV/Å": 0.009}, "electrons_in_r²SCAN": {"net_spin_μB": 1, "moments_in_the_atoms'_spheres_μB": {"P#2": 0.11, "W#3": 0.05, "W#4": 0.08, "W#7": 0.08}, "least_gap_within_one_spin_at_the_k_point_eV": 0.45, "energies_of_other_net_spins_above_it_unrelaxed_eV": {"3 μB": 1.87}}, "top_of_the_host's_phonon_bands_in_r²SCAN": "313 cm⁻¹, from the force constants of a perfect cell of 120 sites. Those lack the long-range field of the longest longitudinal optical waves, which may lie higher, or in a gap. Without that field a gap among the optical bands can also close, and a mode in it then isn't listed.", "local_modes": [{"r²SCAN_wavenumber_cm⁻¹": 524, "degeneracy": 1, "lies": "67% above the host's phonon bands", "shares_of_its_kinetic_energy": {"O#1": 0.94}, "moves_for_a_longest_of_1": {"O#1": "-0.02 0.12 0.99"}, "changes_of_bonds_with_those_moves": {"O#1–W#3": 0.6, "O#1–W#4": 0.42, "O#1–W#5": 0.58}, "direction_of_O#1's_move": "7° from the c axis", "isotopes_in_r²SCAN": [{"change": "¹⁸O in place of ¹⁶O at O#1", "wavenumber_cm⁻¹": 496, "shift_cm⁻¹": -28.1}], "by_method_cm⁻¹": {"r²SCAN": 524, "HSE06": 533, "PBEsol": 513, "RPBE": 502}, "methods'_range_as_%_of_their_mean": 5.9}, {"r²SCAN_wavenumber_cm⁻¹": 493, "degeneracy": 1, "lies": "57% above the host's phonon bands", "shares_of_its_kinetic_energy": {"O#1": 0.96}, "moves_for_a_longest_of_1": {"O#1": "0.57 -0.81 0.10"}, "changes_of_bonds_with_those_moves": {"O#1–W#3": -0.76, "O#1–W#4": 0.8, "O#1–W#5": 0.13}, "direction_of_O#1's_move": "84° from the c axis", "isotopes_in_r²SCAN": [{"change": "¹⁸O in place of ¹⁶O at O#1", "wavenumber_cm⁻¹": 466, "shift_cm⁻¹": -27.0}], "by_method_cm⁻¹": {"r²SCAN": 493, "HSE06": 501, "PBEsol": 490, "RPBE": 474}, "methods'_range_as_%_of_their_mean": 5.4}, {"r²SCAN_wavenumber_cm⁻¹": 484, "degeneracy": 1, "lies": "55% above the host's phonon bands", "shares_of_its_kinetic_energy": {"O#1": 0.96, "W#5": 0.02}, "moves_for_a_longest_of_1": {"O#1": "0.82 0.57 -0.05"}, "changes_of_bonds_with_those_moves": {"O#1–W#3": -0.42, "O#1–W#4": -0.53, "O#1–W#5": 0.88}, "direction_of_O#1's_move": "87° from the c axis", "isotopes_in_r²SCAN": [{"change": "¹⁸O in place of ¹⁶O at O#1", "wavenumber_cm⁻¹": 458, "shift_cm⁻¹": -26.5}], "by_method_cm⁻¹": {"r²SCAN": 484, "HSE06": 492, "PBEsol": 481, "RPBE": 467}, "methods'_range_as_%_of_their_mean": 5.3}, {"r²SCAN_wavenumber_cm⁻¹": 365, "degeneracy": 1, "lies": "17% above the host's phonon bands", "motion": "It mainly stretches W#6–P#2.", "shares_of_its_kinetic_energy": {"P#2": 0.85, "W#6": 0.09}, "moves_for_a_longest_of_1": {"O#1": "0.01 0.03 -0.06", "P#2": "0.42 0.31 0.85", "W#4": "0.03 -0.03 -0.04", "W#6": "-0.09 -0.05 -0.09"}, "changes_of_bonds_with_those_moves": {"P#2–W#6": 1.07, "P#2–W#4": 0.45, "P#2–W#7": 0.33}, "direction_of_P#2's_move": "32° from the c axis"}, {"r²SCAN_wavenumber_cm⁻¹": 352, "degeneracy": 1, "lies": "12% above the host's phonon bands", "motion": "It mainly stretches W#4–P#2.", "shares_of_its_kinetic_energy": {"P#2": 0.88, "W#4": 0.08}, "moves_for_a_longest_of_1": {"P#2": "-0.91 0.21 0.36", "W#4": "0.09 -0.05 -0.08", "W#6": "0.05 0.00 0.02"}, "changes_of_bonds_with_those_moves": {"P#2–W#6": -0.37, "P#2–W#4": 1.03}, "direction_of_P#2's_move": "69° from the c axis"}, {"r²SCAN_wavenumber_cm⁻¹": 347, "degeneracy": 1, "lies": "11% above the host's phonon bands", "motion": "It mainly stretches W#7–P#2.", "shares_of_its_kinetic_energy": {"P#2": 0.87, "W#7": 0.1}, "moves_for_a_longest_of_1": {"O#1": "0.03 -0.04 -0.03", "P#2": "-0.07 -0.93 0.35", "W#7": "0.00 0.11 -0.08"}, "changes_of_bonds_with_those_moves": {"P#2–W#6": -0.2, "P#2–W#4": -0.13, "P#2–W#7": 1.09}, "direction_of_P#2's_move": "70° from the c axis"}, {"r²SCAN_wavenumber_cm⁻¹": 158, "degeneracy": 1, "lies": "in the gap between the host's phonon bands, from 147 to 175 cm⁻¹", "motion": "It's mostly a motion of other atoms, with under a tenth of its kinetic energy on O#1 and P#2.", "shares_of_its_kinetic_energy": {"W#3": 0.23, "W#5": 0.19, "W#4": 0.19, "Se#8": 0.06}, "moves_for_a_longest_of_1": {"O#1": "0.01 -0.02 -0.67", "P#2": "-0.07 0.18 0.24", "W#3": "0.87 -0.48 -0.07", "W#4": "-0.16 0.89 -0.03", "W#5": "-0.82 -0.37 -0.09", "W#6": "0.11 0.03 0.09", "W#7": "0.12 -0.11 -0.01", "Se#8": "0.04 -0.05 0.78"}, "changes_of_bonds_with_those_moves": {"O#1–W#3": 0.54, "O#1–W#4": 0.47, "O#1–W#5": 0.48, "P#2–W#4": -0.19}}], "light_atoms_in_r²SCAN": [{"atom": "O#1", "neighbours_Å": {"W#3": 2.061, "W#4": 2.063, "W#5": 2.067}, "principal_axes": [{"axis": "-0.02 0.13 0.99", "force_constant_eV/Å²": 15.3, "own_wavenumber_cm⁻¹": 510, "quartiles_cm⁻¹": [520, 520, 520]}, {"axis": "-0.56 0.82 -0.12", "force_constant_eV/Å²": 13.7, "own_wavenumber_cm⁻¹": 483, "quartiles_cm⁻¹": [490, 490, 490]}, {"axis": "0.83 0.55 -0.06", "force_constant_eV/Å²": 13.3, "own_wavenumber_cm⁻¹": 475, "quartiles_cm⁻¹": [480, 480, 480]}]}, {"atom": "P#2", "neighbours_Å": {"W#6": 2.401, "W#4": 2.413, "W#7": 2.421}, "principal_axes": [{"axis": "-0.55 -0.38 -0.75", "force_constant_eV/Å²": 13.6, "own_wavenumber_cm⁻¹": 345, "quartiles_cm⁻¹": [370, 370, 370]}, {"axis": "-0.82 0.39 0.41", "force_constant_eV/Å²": 12.8, "own_wavenumber_cm⁻¹": 335, "quartiles_cm⁻¹": [350, 350, 350]}, {"axis": "-0.14 -0.84 0.53", "force_constant_eV/Å²": 12.3, "own_wavenumber_cm⁻¹": 329, "quartiles_cm⁻¹": [350, 350, 350]}]}], "bonds_by_method_Å": {"mean from O#1 to W#3, W#4 and W#5": {"r²SCAN": 2.064, "HSE06": 2.056, "PBEsol": 2.061, "RPBE": 2.082}, "mean from P#2 to W#6, W#4 and W#7": {"r²SCAN": 2.412, "HSE06": 2.404, "PBEsol": 2.421, "RPBE": 2.428}}, "host_crystal": {"primitive_cell_Å": ["3.2820 0.0000 0.0000", "-1.6410 2.8423 0.0000", "0.0000 0.0000 12.9600"], "supercell_matrices": {"72 sites": [[-2, 2, 0], [-4, -2, 0], [1, 0, 1]]}}, "run_times": ["r²SCAN relaxation, force constants and local modes, in VASP, in the small cell (72 atoms): 4,157 s on 32 vCPUs (AMD EPYC).", "HSE06 relaxation and displacements, in VASP, in the small cell (72 atoms): 9,559 s on 32 vCPUs (AMD EPYC).", "PBEsol relaxation and displacements, in VASP, in the small cell (72 atoms): 895 s on 32 vCPUs (Intel Xeon).", "RPBE relaxation and displacements, in VASP, in the small cell (72 atoms): 1,308 s on 32 vCPUs (AMD EPYC).", "r²SCAN single point at another spin, in VASP, in the small cell (72 atoms): 247 s on 32 vCPUs (Intel Xeon)."]}